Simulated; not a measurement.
{"formula": "RbCuBr3", "space_group": "I4/mmm", "property": "relaxed structure and formation energy", "method": {"name": "r²SCAN+rVV10", "program": "dft", "known_error": "On compounds with a large volume per atom in our tests, it missed measured formation enthalpies by 0.06 eV per atom and volumes by 1.7% on average. Its competing phases and elements may have used any of our builds. Put on one zero, their energies agreed within 0.13 meV per atom in nine of ten, but about one magnetic run in fifty ended in another state."}, "notes": ["A learned potential took the relaxation's first steps, and DFT finished it. No distortion of lower symmetry was looked for, except any that an order of spins or orbitals brings, so the crystal may be unstable against one.", "The hull is built from a list of measured and predicted phases of these elements, in the same method. Most of those were relaxed by a learned potential and then loosely by DFT, which in a few left the potential's cell as it was.", "In our tests the cohesive energies of 22 transition metals missed by 0.4 eV per atom on average, and a compound carries its elements' errors in proportion.", "A label such as Cu1 counts that element's sites, in the structure's order.", "The formation energy is relative to bcc Rb, fcc Cu and solid Br₂."], "caution": "Some of these results are doubtful; see the notes after them.", "structure": {"cell": {"a": 7.224, "c": 10.666}, "sites": [["Rb", "4d", 0, 0.5, 0.25], ["Cu", "2a", 0, 0, 0], ["Cu", "2b", 0, 0, 0.5], ["Br", "4e", 0, 0, 0.2201], ["Br", "8h", 0.2654, 0.2654, 0]], "relaxed_in": "r²SCAN+rVV10", "before_relaxation": {"source": "a calculated one from the Open Quantum Materials Database", "space_group": "I4/mmm", "cell": {"a": 7.427, "c": 11.155}, "sites": [["Rb", "4d", 0, 0.5, 0.25], ["Cu", "2a", 0, 0, 0], ["Cu", "2b", 0, 0, 0.5], ["Br", "4e", 0, 0, 0.2085], ["Br", "8h", 0.2716, 0.2716, 0]]}}, "values": {"formation_energy_eV_per_atom": -1.071, "energy_above_hull_meV_per_atom": 0, "cohesive_energy_eV_per_atom": 2.95, "band_gap_eV": 0.0, "states_at_fermi_level_per_eV_per_atom": 0.13, "unenhanced_sommerfeld_coefficient_mJ_per_K2_per_mol_of_atoms": 0.3, "density_g_per_cm3": 4.64, "volume_Å3_per_atom": 27.83, "magnetic_order": "none", "dimensions_of_bonding": 3, "is_polar": false, "nearest_neighbours_Å": {"Cu–Br": 2.35, "Rb–Br": 3.63}, "neighbours": {"Rb": "12 Br (4 at 3.63 and 8 at 3.70 Å) [RbBr₁₂ cuboctahedron]", "Cu1": "6 Br (2 at 2.35 and 4 at 2.71 Å, the nearest two 180° apart) [CuBr₆ octahedron, uneven bonds]", "Cu2": "6 Br (4 at 2.40 and 2 at 2.99 Å) [CuBr₆ octahedron, uneven bonds]", "Br1": "2 Cu at 2.35 and 2.99 Å (180° apart) and 4 Rb at 3.63 Å", "Br2": "2 Cu at 2.40 and 2.71 Å (180° apart) and 4 Rb at 3.70 Å"}, "lowest_mixture_of_other_formulas": [{"formula": "Rb3Cu2Br7", "space_group": "Ccce", "share_of_atoms": 0.8, "formation_energy_eV_per_atom": -1.223, "structure_is_by_analogy": true}, {"formula": "CuBr2", "space_group": "C2/m", "share_of_atoms": 0.2, "formation_energy_eV_per_atom": -0.422, "structure_is_from": "the Materials Project"}], "energy_above_that_mixture_meV_per_atom": -8}, "notes_on_the_results": {"notes": ["The states at the Fermi level are averaged over about 0.1 eV. Its bands overlap so little that this average may be what gives it most of them, so they and the Sommerfeld coefficient are only rough.", "Through its 6 Br, each Cu shares corners with 6 Cu (Cu–Br–Cu 180°). That count leaves out Rb.", "Another structure of this formula, one from OQMD in space group I4/mcm, lies 1 meV per atom below the crystal, which counts as a tie, and has nearly the same volume.", "No lower state came from starting with parallel or opposed spins.", "It has no gap, as the valence and conduction bands overlap, by at least 0.09 eV.", "Its bands, in r²SCAN+rVV10, touch or overlap only slightly, and that functional can close a real gap."]}, "run_times": {"relaxation_and_ground_state": ["The learned potential PET-MAD, first guess at the structure, which DFT may not use (10 atoms): 12 s on 4 vCPUs (Intel Xeon).", "r²SCAN+rVV10 single point, 9 runs: from 5 s (10 atoms, 75 k-points, light settings) to 28 s (20 atoms, 32 k-points, spin-polarised, light settings) on 4 vCPUs, summing to 1.9 min.", "r²SCAN+rVV10 single point, 2 runs (20 atoms, 32 k-points, spin-polarised, light settings): 10 to 11 s each on 16 vCPUs (AMD EPYC).", "r²SCAN+rVV10 relaxation (10 atoms, 5×5×5 k-mesh, 6 steps): 12 s on 16 vCPUs (AMD EPYC).", "r²SCAN+rVV10 single point with band energies, 2 runs (10 atoms, 200 k-points): 9 s (bands at 94 k-points) and 13 s (bands at 251 k-points) on 16 vCPUs (AMD EPYC).", "r²SCAN+rVV10 single point with band energies (10 atoms, 200 k-points, bands at 18 k-points): 9 s on 4 vCPUs (AMD EPYC).", "Together these used 24 vCPU-minutes."]}}